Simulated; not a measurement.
{"series": "Wurtzites with 3 Be on cation sites and 1 anion vacancy, in a cell of 48 formula units, stress-free", "what_changes": "the host", "about": "These values are gathered from the members' own records, and the series may have further members that aren't given here. A pair of members is compared in the methods that have both. The methods disagree on it if two put it in opposite orders, each by more than any stated margin, and it's otherwise too close to tell if one is within that margin. Signs are counted likewise. A percentage is null where the mean size is within the margin. Agreement between methods doesn't show that they're right.", "quantities": [{"quantity": "the rock salt phase's energy over the wurtzite phase's, in meV per formula unit", "methods_and_checks": ["DFT, from structures that the learned potential PET-MAD proposed. Each semilocal functional has its own relaxations, and any other method is a single point on those of r²SCAN+rVV10. Rock salt's cations are always quasi-random. The nearest checks against measurements follow, for r²SCAN+rVV10. The dopant's share past which rock salt is lower than wurtzite, against where it first appears in films: 33% off on 4 values (mark 25%). This missed our marks. It's 49% against 35 to 40% in AlScN, 37% against 58% in ZnMgO, and 19% against 30% in AlCrN."], "members": [{"member": "AlN", "r²SCAN+rVV10": 280.5, "r²SCAN": 320.3, "PBEsol": 191.9, "LDA": 177.9, "HSE06": 272.6}, {"member": "GaN", "r²SCAN+rVV10": 822.7, "r²SCAN": 871.4, "PBEsol": 787.5, "LDA": 805.8, "HSE06": 878.7}, {"member": "Al0.75Sc0.25N", "r²SCAN+rVV10": 158.0, "r²SCAN": 200.4, "PBEsol": 78.3, "LDA": 57.3, "HSE06": 163.3}, {"member": "Al0.67Sc0.33N", "r²SCAN+rVV10": 110.2, "r²SCAN": 152.6, "PBEsol": 38.0, "LDA": 15.4, "HSE06": 119.4}], "agreement": {"margin": 2.0, "all methods": {"on_each_member's_sign": {"agree": 4, "disagree": 0}, "on_each_pair's_order": {"agree": 6, "disagree": 0}}, "r²SCAN against r²SCAN+rVV10": {"on_each_member's_sign": {"agree": 4, "disagree": 0}, "on_each_pair's_order": {"agree": 6, "disagree": 0}, "mean_difference": 43.3, "mean_absolute_difference_as_percent_of_the_mean_size": 12.6, "mean_absolute_difference_in_changes_between_members_as_percent_of_their_mean_size": 1.2}, "PBEsol against r²SCAN+rVV10": {"on_each_member's_sign": {"agree": 4, "disagree": 0}, "on_each_pair's_order": {"agree": 6, "disagree": 0}, "mean_difference": -68.9, "mean_absolute_difference_as_percent_of_the_mean_size": 20.1, "mean_absolute_difference_in_changes_between_members_as_percent_of_their_mean_size": 7.4}, "LDA against r²SCAN+rVV10": {"on_each_member's_sign": {"agree": 4, "disagree": 0}, "on_each_pair's_order": {"agree": 6, "disagree": 0}, "mean_difference": -78.8, "mean_absolute_difference_as_percent_of_the_mean_size": 23.0, "mean_absolute_difference_in_changes_between_members_as_percent_of_their_mean_size": 11.6}, "HSE06 against r²SCAN+rVV10": {"on_each_member's_sign": {"agree": 4, "disagree": 0}, "on_each_pair's_order": {"agree": 6, "disagree": 0}, "mean_difference": 15.7, "mean_absolute_difference_as_percent_of_the_mean_size": 5.7, "mean_absolute_difference_in_changes_between_members_as_percent_of_their_mean_size": 8.7}}}, {"quantity": "the wurtzite phase's gap, in eV", "methods_and_checks": ["DFT, from structures that the learned potential PET-MAD proposed. Each semilocal functional has its own relaxations, and any other method is a single point on those of r²SCAN+rVV10. The gap counts a defect's level. The nearest checks against measurements follow. The HSE06 gap, against AlScN, AlBN, AlYN and ZnMgO films: 12% off on 13 values (mark 10%); the changes are 39% off; 7 of 8 go the right way. This missed our marks."], "members": [{"member": "AlN", "r²SCAN+rVV10": 2.22, "r²SCAN": 2.33, "PBEsol": 1.87, "LDA": 1.87, "HSE06": 3.02}, {"member": "GaN", "r²SCAN+rVV10": 1.32, "r²SCAN": 1.42, "PBEsol": 1.1, "LDA": 1.08, "HSE06": 2.11}, {"member": "Al0.75Sc0.25N", "r²SCAN+rVV10": 2.55, "r²SCAN": 2.67, "PBEsol": 2.16, "LDA": 2.16, "HSE06": 3.36}, {"member": "Al0.67Sc0.33N", "r²SCAN+rVV10": 2.46, "r²SCAN": 2.54, "PBEsol": 2.02, "LDA": 2.01, "HSE06": 3.2}], "agreement": {"margin": 0.03, "all methods": {"on_each_member's_sign": {"agree": 4, "disagree": 0}, "on_each_pair's_order": {"agree": 6, "disagree": 0}}, "r²SCAN against r²SCAN+rVV10": {"on_each_member's_sign": {"agree": 4, "disagree": 0}, "on_each_pair's_order": {"agree": 6, "disagree": 0}, "mean_difference": 0.102, "mean_absolute_difference_as_percent_of_the_mean_size": 4.8, "mean_absolute_difference_in_changes_between_members_as_percent_of_their_mean_size": 3.3}, "PBEsol against r²SCAN+rVV10": {"on_each_member's_sign": {"agree": 4, "disagree": 0}, "on_each_pair's_order": {"agree": 6, "disagree": 0}, "mean_difference": -0.35, "mean_absolute_difference_as_percent_of_the_mean_size": 16.4, "mean_absolute_difference_in_changes_between_members_as_percent_of_their_mean_size": 17.8}, "LDA against r²SCAN+rVV10": {"on_each_member's_sign": {"agree": 4, "disagree": 0}, "on_each_pair's_order": {"agree": 6, "disagree": 0}, "mean_difference": -0.357, "mean_absolute_difference_as_percent_of_the_mean_size": 16.7, "mean_absolute_difference_in_changes_between_members_as_percent_of_their_mean_size": 17.0}, "HSE06 against r²SCAN+rVV10": {"on_each_member's_sign": {"agree": 4, "disagree": 0}, "on_each_pair's_order": {"agree": 6, "disagree": 0}, "mean_difference": 0.785, "mean_absolute_difference_as_percent_of_the_mean_size": 36.7, "mean_absolute_difference_in_changes_between_members_as_percent_of_their_mean_size": 5.6}}}, {"quantity": "the barrier to uniform reversal by the layered hexagonal structure, in meV per formula unit", "methods_and_checks": ["DFT, from structures that the learned potential PET-MAD proposed. Each semilocal functional has its own relaxations, and any other method is a single point on those of r²SCAN+rVV10. A barrier is its top over the starting state, so it leaves out the larger climb from any lower structure on the way. Barriers have no measured values. The nearest checks against measurements follow, for r²SCAN+rVV10. The steepest slope of a uniform reversal's energy against its polarisation, in stress-free cells, against alloy films' coercive fields: 4.0 times as large on 9 values (mark 50%). This missed our marks. In clamped AlScN it's 6 times. Films switch by nuclei and moving walls. That slope's relative changes, against those of coercive fields: the changes are 39% off; 12 of 14 go the right way. This met our marks."], "members": [{"member": "AlN", "r²SCAN+rVV10": 185.9, "r²SCAN": 195.0, "PBEsol": 158.3, "LDA": 156.6, "HSE06": 185.8}, {"member": "GaN", "r²SCAN+rVV10": 446.6, "r²SCAN": 452.9, "PBEsol": 425.7, "LDA": 442.5, "HSE06": 450.3}, {"member": "Al0.75Sc0.25N", "note": "No value, as the reversed state had 1 of its 24 columns turn back."}, {"member": "Al0.67Sc0.33N", "note": "Its own record lists a doubt. In r²SCAN, the reversed state of the route by the layered hexagonal structure had 1 of its 24 columns turn back.", "r²SCAN+rVV10": 101.0, "PBEsol": 66.9, "LDA": 60.0, "HSE06": 101.4}], "agreement": {"margin": 2.0, "all methods": {"on_each_member's_sign": {"agree": 3, "disagree": 0}, "on_each_pair's_order": {"agree": 3, "disagree": 0}}, "PBEsol against r²SCAN+rVV10": {"on_each_member's_sign": {"agree": 3, "disagree": 0}, "on_each_pair's_order": {"agree": 3, "disagree": 0}, "mean_difference": -27.5, "mean_absolute_difference_as_percent_of_the_mean_size": 11.3, "mean_absolute_difference_in_changes_between_members_as_percent_of_their_mean_size": 3.8}, "LDA against r²SCAN+rVV10": {"on_each_member's_sign": {"agree": 3, "disagree": 0}, "on_each_pair's_order": {"agree": 3, "disagree": 0}, "mean_difference": -24.8, "mean_absolute_difference_as_percent_of_the_mean_size": 10.1, "mean_absolute_difference_in_changes_between_members_as_percent_of_their_mean_size": 10.7}, "HSE06 against r²SCAN+rVV10": {"on_each_member's_sign": {"agree": 3, "disagree": 0}, "on_each_pair's_order": {"agree": 3, "disagree": 0}, "mean_difference": 1.33, "mean_absolute_difference_as_percent_of_the_mean_size": 0.6, "mean_absolute_difference_in_changes_between_members_as_percent_of_their_mean_size": 1.1}, "r²SCAN against r²SCAN+rVV10": {"on_each_member's_sign": {"agree": 2, "disagree": 0}, "on_each_pair's_order": {"agree": 1, "disagree": 0}, "mean_difference": 7.7, "mean_absolute_difference_as_percent_of_the_mean_size": 2.4, "mean_absolute_difference_in_changes_between_members_as_percent_of_their_mean_size": 1.1}}}, {"quantity": "the barrier on the lowest free path found, in meV per formula unit", "methods_and_checks": ["DFT, from structures that the learned potential PET-MAD proposed. Each semilocal functional has its own relaxations, and any other method is a single point on those of r²SCAN+rVV10. A barrier is its top over the starting state, so it leaves out the larger climb from any lower structure on the way. On a free path the rows of atoms needn't reverse in step, so its barrier depends on the cell's size. The main method is r²SCAN+rVV10. The other methods have only the saddle that is highest in the main one. Barriers have no measured values. The nearest checks against measurements follow, for r²SCAN+rVV10. The steepest slope of a uniform reversal's energy against its polarisation, in stress-free cells, against alloy films' coercive fields: 4.0 times as large on 9 values (mark 50%). This missed our marks. In clamped AlScN it's 6 times. Films switch by nuclei and moving walls. That slope's relative changes, against those of coercive fields: the changes are 39% off; 12 of 14 go the right way. This met our marks."], "members": [{"member": "AlN", "r²SCAN+rVV10": 80.0, "r²SCAN": 77.0, "PBEsol": 78.1, "LDA": 81.0, "HSE06": 77.6}, {"member": "GaN", "r²SCAN+rVV10": 112.4, "r²SCAN": 106.9, "PBEsol": 106.1, "LDA": 113.4, "HSE06": 104.0}, {"member": "Al0.75Sc0.25N", "note": "No value, for a reason that its own record gives."}, {"member": "Al0.67Sc0.33N", "r²SCAN+rVV10": 53.7, "r²SCAN": 52.4, "PBEsol": 49.4, "LDA": 49.4, "HSE06": 50.8}], "agreement": {"margin": 2.0, "all methods": {"on_each_member's_sign": {"agree": 3, "disagree": 0}, "on_each_pair's_order": {"agree": 3, "disagree": 0}}, "r²SCAN against r²SCAN+rVV10": {"on_each_member's_sign": {"agree": 3, "disagree": 0}, "on_each_pair's_order": {"agree": 3, "disagree": 0}, "mean_difference": -3.27, "mean_absolute_difference_as_percent_of_the_mean_size": 4.0, "mean_absolute_difference_in_changes_between_members_as_percent_of_their_mean_size": 7.2}, "PBEsol against r²SCAN+rVV10": {"on_each_member's_sign": {"agree": 3, "disagree": 0}, "on_each_pair's_order": {"agree": 3, "disagree": 0}, "mean_difference": -4.17, "mean_absolute_difference_as_percent_of_the_mean_size": 5.1, "mean_absolute_difference_in_changes_between_members_as_percent_of_their_mean_size": 7.5}, "LDA against r²SCAN+rVV10": {"on_each_member's_sign": {"agree": 3, "disagree": 0}, "on_each_pair's_order": {"agree": 3, "disagree": 0}, "mean_difference": -0.767, "mean_absolute_difference_as_percent_of_the_mean_size": 2.6, "mean_absolute_difference_in_changes_between_members_as_percent_of_their_mean_size": 9.0}, "HSE06 against r²SCAN+rVV10": {"on_each_member's_sign": {"agree": 3, "disagree": 0}, "on_each_pair's_order": {"agree": 3, "disagree": 0}, "mean_difference": -4.57, "mean_absolute_difference_as_percent_of_the_mean_size": 5.6, "mean_absolute_difference_in_changes_between_members_as_percent_of_their_mean_size": 10.2}}}, {"quantity": "the polarisation that reverses by the layered hexagonal structure, in μC/cm²", "methods_and_checks": ["DFT, from structures that the learned potential PET-MAD proposed. Each semilocal functional has its own relaxations, and any other method is a single point on those of r²SCAN+rVV10. The nearest checks against measurements follow, for r²SCAN+rVV10. The polarisation, against the remanent one of AlScN, AlBN, AlYN, AlGdN, GaScN and ZnMgO films: 7% off on 15 values (mark 10%); the changes are 37% off; 6 of 6 go the right way. This met our marks."], "members": [{"member": "AlN", "r²SCAN+rVV10": 130.2, "r²SCAN": 130.0, "PBEsol": 129.2, "LDA": 131.3}, {"member": "GaN", "r²SCAN+rVV10": 133.2, "r²SCAN": 132.5, "PBEsol": 132.8, "LDA": 135.6}, {"member": "Al0.75Sc0.25N", "note": "No value, as the reversed state had 1 of its 24 columns turn back."}, {"member": "Al0.67Sc0.33N", "note": "Its own record lists a doubt. In r²SCAN, the reversed state of the route by the layered hexagonal structure had 1 of its 24 columns turn back.", "r²SCAN+rVV10": 105.9, "PBEsol": 103.3, "LDA": 103.0}], "agreement": {"margin": 0.3, "all methods": {"on_each_member's_sign": {"agree": 3, "disagree": 0}, "on_each_pair's_order": {"agree": 3, "disagree": 0}}, "PBEsol against r²SCAN+rVV10": {"on_each_member's_sign": {"agree": 3, "disagree": 0}, "on_each_pair's_order": {"agree": 3, "disagree": 0}, "mean_difference": -1.33, "mean_absolute_difference_as_percent_of_the_mean_size": 1.1, "mean_absolute_difference_in_changes_between_members_as_percent_of_their_mean_size": 8.1}, "LDA against r²SCAN+rVV10": {"on_each_member's_sign": {"agree": 3, "disagree": 0}, "on_each_pair's_order": {"agree": 3, "disagree": 0}, "mean_difference": 0.2, "mean_absolute_difference_as_percent_of_the_mean_size": 1.7, "mean_absolute_difference_in_changes_between_members_as_percent_of_their_mean_size": 19.4}, "r²SCAN against r²SCAN+rVV10": {"on_each_member's_sign": {"agree": 2, "disagree": 0}, "on_each_pair's_order": {"agree": 1, "disagree": 0}, "mean_difference": -0.45, "mean_absolute_difference_as_percent_of_the_mean_size": 0.3, "mean_absolute_difference_in_changes_between_members_as_percent_of_their_mean_size": 16.7}}}]}